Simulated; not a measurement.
{"formula": "La2Cu3Ag", "space_group": "Fmmm", "property": "orbital make-up of the electronic states", "method": {"name": "r²SCAN, with Löwdin's projections of the states", "program": "our DFT code", "known_error": "In our tests on 61 crystals, our DFT code and VASP agreed within 0.05 eV on a centre and 1 point on a share nine times in ten, but another choice of orbitals often changes a share by 10 to 60% of itself, and typically moves a centre by 0.1 eV, or by 0.3 for an early metal's d and 0.7 for a metal's p."}, "notes": ["Our DFT code projects the states on free atoms' orbitals, made orthogonal by Löwdin's method, and our own script averages over energy, so counts and shares are approximate.", "A shell's centre is the mean energy of the middle 80% of its filled states, over all its element's atoms, and its marks are the means around their 10% and 90% points. Its count includes its share of the bonds, so a formally empty shell has one too.", "Energies are from the Fermi level, and states are counted down to −12 eV, or −17 for La 5d. A shell may have gaps between its marks, so its centre is a mean and needn't be a level. Weight in a distant band can pull a mark far out, and the centre too.", "Densities of states are of both spins, and are converged to about 5%, except beside narrow peaks and in dips. Those at the Fermi level are averaged over about 0.1 eV, so beside a steep edge they take in its tail.", "The rest of the states lies in shells that aren't named, such as most elements' outer s, or in no orbital, as between the atoms. Most metals' empty p shells aren't projected on, so their neighbours' counts and shares take in part of that weight.", "The d shell of La is wide enough to take in part of the neighbours' states, so its weight in the filled states and at the Fermi level can be too high.", "The f shell of La is empty in the free atom, so its count is mixed in from other states, and its weight in the filled states and at the Fermi level depends much on the projection."], "values": {"filled_shells": {"La 5d": {"electrons_per_atom": 2.3, "centre_eV": -2.16, "lower_mark_eV": -4.9, "upper_mark_eV": -0.2}, "La 4f": {"electrons_per_atom": 0.2, "centre_eV": -1.83, "lower_mark_eV": -4.6, "upper_mark_eV": -0.1}, "Cu 3d": {"electrons_per_atom": 9.7, "centre_eV": -3.05, "lower_mark_eV": -3.7, "upper_mark_eV": -2.4}, "Ag 4d": {"electrons_per_atom": 9.7, "centre_eV": -5.54, "lower_mark_eV": -5.8, "upper_mark_eV": -4.5}}, "states_at_the_fermi_level_per_eV_per_atom": 0.59, "mean_states_per_eV_per_atom_in_ranges_from_the_fermi_level": {"−1.5 to 0 eV": 0.45, "−0.3 to 0 eV": 0.68, "0 to 0.3 eV": 0.59, "0 to 1.5 eV": 0.92}, "shares_at_the_fermi_level_percent": {"La 5d": 55, "La 4f": 7, "Cu 3d": 5, "Ag 4d": 1, "the rest": 32}, "states_at_the_fermi_level_per_eV_per_atom_of_its_element": {"La 5d": 0.98, "La 4f": 0.12, "Cu 3d": 0.063, "Ag 4d": 0.037}}, "structure": {"cell": {"a": 7.738, "b": 8.855, "c": 15.276}, "sites": [["La", "8f", 0.25, 0.25, 0.25], ["La", "8g", 0.2467, 0, 0], ["Cu", "8i", 0, 0, 0.1617], ["Cu", "16m", 0, 0.2418, 0.0808], ["Ag", "8i", 0, 0, 0.3335]], "relaxed_in": "r²SCAN", "starting_structure": "a calculated one from the Alexandria database"}, "ground_state": {"method": "r²SCAN", "program": "our DFT code", "energy_above_hull_meV_per_atom": 20, "magnetic_order": "none"}, "notes_on_the_results": {"notes": ["Within 1.5 eV of the Fermi level the density of states, per eV and atom and averaged over about 0.1 eV, is highest (1.66) at +0.90 eV. It stays above half of that from +0.43 to +1.13 eV. Within 1.5 eV of the Fermi level it is lowest (0.24) at −0.80 eV."]}, "run_times": {"this_property": ["Our DFT code, r²SCAN single point with density of states (12 atoms, 7×7×7 k-mesh, 12×12×12 k-mesh for the density of states): 51 s on 16 vCPUs (AMD EPYC)."]}}